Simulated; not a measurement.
{"formula": "Ca2LaSbO6", "space_group": "Pc", "property": "orbital make-up of the electronic states", "method": {"name": "r²SCAN, with Löwdin's projections of the states", "program": "our DFT code", "known_error": "In our tests on 61 crystals, our DFT code and VASP agreed within 0.05 eV on a centre and 1 point on a share nine times in ten, but another choice of orbitals often changes a share by 10 to 60% of itself, and typically moves a centre by 0.1 eV, or by 0.3 for an early metal's d and 0.7 for a metal's p."}, "notes": ["Our DFT code projects the states on free atoms' orbitals, made orthogonal by Löwdin's method, and our own script averages over energy, so counts and shares are approximate.", "A shell's centre is the mean energy of the middle 80% of its filled states, over all its element's atoms, and its marks are the means around their 10% and 90% points. Its count includes its share of the bonds, so a formally empty shell has one too.", "What a shell has below the lowest energy that is counted, as in the 2s bands of N, O and F, is left out, so its count can be short.", "Energies are from the valence-band top, and states are counted down to −12 eV, or −17 for Sb 5s. A shell may have gaps between its marks, so its centre is a mean and needn't be a level. Weight in a distant band can pull a mark far out, and the centre too.", "The shares of the highest filled and the lowest empty state are means over any states that are degenerate with them. Those within 0.3 eV can differ, since a flatter band nearby can outweigh that state.", "The rest of the states lies in shells that aren't named, such as most elements' outer s, or in no orbital, as between the atoms. At the lowest empty state it is so large that the named shells are a poor description. Most metals' empty p shells aren't projected on, so their neighbours' counts and shares take in part of that weight.", "The empty d shell of Ca is projected on for the shares, and not for the counts.", "The d shells of Ca and La are wide enough to take in part of the neighbours' states, so their weight in the filled states can be too high.", "The f shell of La is empty in the free atom, so its count is mixed in from other states, and its weight in the filled states depends much on the projection.", "r²SCAN puts the empty f levels of La too low, so their share of the lowest empty states can be too high.", "These states are calculated without spin–orbit coupling, which would split Sb 5p.", "The remaining notes are on the crystal's structure and ground state.", "The gap in r²SCAN is typically 20 to 30% too narrow, by our tests."], "structure": {"cell": {"a": 5.67, "b": 5.891, "c": 9.947, "beta": 124.74}, "sites": [["Ca", "2a", 0, 0.1965, 0], ["Ca", "2a", 0.2312, 0.2475, 0.7476], ["La", "2a", 0.4639, 0.3012, 0.4945], ["Sb", "2a", 0.7293, 0.249, 0.2456], ["O", "2a", 0.0651, 0.0664, 0.2983], ["O", "2a", 0.3927, 0.4312, 0.1938], ["O", "2a", 0.4859, 0.0288, 0.6801], ["O", "2a", 0.6156, 0.2963, 0.0171], ["O", "2a", 0.8511, 0.1983, 0.4758], ["O", "2a", 0.9708, 0.4693, 0.8123]], "relaxed_in": "r²SCAN", "starting_structure": "a calculated one from the Alexandria database"}, "values": {"filled_shells": {"La 5d": {"electrons_per_atom": 1.2, "centre_eV": -2.06, "lower_mark_eV": -4.0, "upper_mark_eV": -0.8}, "La 4f": {"electrons_per_atom": 0.2, "centre_eV": -1.24, "lower_mark_eV": -3.4, "upper_mark_eV": -0.3}, "Sb 5s": {"electrons_per_atom": 0.7, "centre_eV": -6.99, "lower_mark_eV": -7.8, "upper_mark_eV": -6.9}, "Sb 5p": {"electrons_per_atom": 1.0, "centre_eV": -3.84, "lower_mark_eV": -4.1, "upper_mark_eV": -3.4}, "O 2p": {"electrons_per_atom": 5.1, "centre_eV": -1.55, "lower_mark_eV": -4.0, "upper_mark_eV": -0.4}}, "shares_within_0.3_eV_of_the_valence_band_top_percent": {"O 2p": 94, "Ca 3d": 2, "La 5d": 1, "La 4f": 1, "the rest": 3}, "shares_within_0.3_eV_of_the_conduction_band_bottom_percent": {"Sb 5s": 22, "O 2p": 19, "La 4f": 13, "Ca 3d": 6, "La 5d": 5, "the rest": 36}, "shares_of_the_highest_filled_state_percent": {"O 2p": 95, "Ca 3d": 1, "the rest": 3}, "shares_of_the_lowest_empty_state_percent": {"O 2p": 18, "Sb 5s": 17, "La 4f": 8, "the rest": 57}}, "ground_state": {"method": "r²SCAN", "program": "our DFT code", "energy_above_hull_meV_per_atom": 0, "magnetic_order": "none"}, "run_times": {"this_property": ["Our DFT code, r²SCAN single point with density of states, 2 runs (20 atoms, 75 k-points, 700-point k-mesh for the density of states): 74 to 91 s each on 16 vCPUs (AMD EPYC).", "Of these, the runs added for the analysis of the shells (methods run: r²SCAN) used 24 vCPU-minutes.", "Of these, the runs added for the analysis of the band edges (methods run: r²SCAN) used 20 vCPU-minutes.", "A calculation may also rest on runs that weren't added for it."]}}